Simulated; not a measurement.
{"formula": "MgCu2As2", "space_group": "I4/mmm", "property": "optical response and colour of a metal", "method": {"name": "r²SCAN", "program": "dft", "known_error": "In our tests on 21 metals, its reflectance near 633 nm missed the measured one by 4 percentage points in the median, but by 19 to 28 in copper, TiN and AuAl₂, and in an earlier test by 38 in VN."}, "notes": ["The spectrum is that of independent particles, without local fields or spin–orbit coupling. The free electrons' damping isn't calculated, but taken as 0.1 eV. The transitions between bands are smeared by 0.1 eV, and their lifetimes, which would smooth peaks and dips, are left out.", "A reflectance is a flat surface's at normal incidence, and the colour is that of its mirror reflection in daylight. They and ε are means over polarisations. The film is free-standing and has that mean ε, and the sunlight is AM1.5G. The sphere is far smaller than the wavelength, and a value for a range is a mean over photon energy. The dip is the lowest clear local minimum from 390 to 750 nm, and its place is only rough.", "r²SCAN puts the filled d bands of Cu too high, so any transitions from them begin too low, in a true metal by some tenths of an eV.", "The lowest plasmon is taken as the first energy at which ε₁ rises through zero with an ε₂ under 2, or under 5 if that zero is sharp. The strongest peak of energy loss can lie far higher. Over 8 eV ε₁ often grazes zero, so the plasmon can be many eV wide, and another zero could have counted. Its energy hasn't been tested against measurement."], "structure": {"cell": {"a": 3.791, "c": 11.723}, "sites": [["Mg", "2a", 0, 0, 0], ["Cu", "4d", 0, 0.5, 0.25], ["As", "4e", 0, 0, 0.3833]], "relaxed_in": "r²SCAN", "starting_structure": "a guess, made by putting other elements into another crystal's structure, and relaxing or resizing it with learned potentials"}, "values": {"unscreened_plasma_energy_of_free_electrons_eV": 5.53, "least_unscreened_plasma_energy_over_polarisations_eV": 4.69, "polarisation_of_plasmon_and_onset": "along c", "lowest_plasmon_eV": 16.33, "interband_onset_eV": null, "reflectance_percent": {"450 nm": 43, "550 nm": 41, "633 nm": 53, "650 nm": 55}, "permittivity_at_633_nm": {"ε1": -7.9, "ε2": 11}, "dip_in_reflectance": {"wavelength_nm": 540, "reflectance_percent": 41}, "interband_ε2": {"0.5 eV": 58, "0.75 eV": 53, "1 eV": 36, "1.25 eV": 24, "1.5 eV": 17, "2 eV": 9.9, "3 eV": 8.2, "5 eV": 7.6}, "plasmonic_quality_−ε1/ε2_at_633_nm": 0.73, "colour_CIELAB": {"L*": 72, "a*": 7, "b*": 1, "C*": 7}, "sunlight_absorbed_by_an_opaque_piece_percent": 40, "daylight_through_a_10_nm_film_percent": 43, "width_of_hyperbolic_range_eV": 0.0, "absorption_of_a_small_sphere_in_water_um2_per_um3": {"400 to 700 nm": 16, "700 to 1350 nm": 7.8}, "mean_interband_ε2_from_800_to_2500_nm": 37}, "ground_state": {"method": "r²SCAN", "program": "dft", "energy_above_hull_meV_per_atom": 198, "magnetic_order": "none"}, "notes_on_the_results": {"notes": ["The free electrons' plasma energy is 5.53 eV (4.7 across c and 6.9 along c). The plasmon is given for light polarised along c, where the crystal conducts best. With the transitions between bands, the lowest plasmon lies at 16.33 eV, where that polarisation's ε₁ rises through zero and ε₂, with the free electrons' part, is 0.38.", "Up to 8 eV, the mean ε₂ of the transitions between bands has local peaks of 58 at 0.5 eV and 15 at 3.4 eV. For light polarised along c, the ε₂ of the transitions between bands is already over 1 at 0.3 eV, the lowest energy that is looked at, so no onset is given. A clear window, in which it stays under 1 just above the plasmon, is looked for only where the plasmon lies under 5 eV.", "At 633 nm, by axis, ε is −0.97 + 7.6i across c and −22 + 18i along c. Depending on the polarisation, it reflects 41% across c and 78% along c, a contrast of 38 points by the unrounded values.", "Between 0.5 and 5 eV, a small sphere of it in water absorbs with its most prominent peak at 2.03 eV, where its cross-section for each volume is 19 μm² per μm³ and ε is −0.06 + 6.7i for the polarisation that absorbs most. By 5 eV that cross-section has risen further, to 67. The sphere's plasmon needs ε₁ near −3.5 and a small ε₂.", "From 2.04 eV to 4.20 eV, ε₁ is negative for one polarisation and positive for another, and that is the widest of several such stretches. But to count as hyperbolic it has to be larger in size than ε₂ in both, and no such range is 0.05 eV wide. Within that stretch it comes nearest at 2.86 eV, where ε is 6.8 + 6.9i across c and −10 + 10i along c."]}, "run_times": {"this_property": ["r²SCAN single point with independent-particle optics (5 atoms, 800 k-points, 400-point k-mesh for the optics, 66 bands, k·p interpolation between the k-points): 79 s on 4 vCPUs (Intel Xeon)."]}}